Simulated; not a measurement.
{"formula": "MnIrPtGa", "space_group": "I-4m2", "property": "Mössbauer parameters", "of": {"nucleus": "193Ir"}, "method": {"name": "r²SCAN", "program": "dft", "known_error": "These runs use the DFT code's usual PAW data, as the ground state did."}, "notes": ["The hyperfine field rests on the calculated magnetic order, leaves out its orbital and dipolar parts, which can be as large, and isn't given as a value. It has hardly been tested at this nucleus, and may be several times off.", "Spin–orbit coupling is left out, which can move the gradients at and beside Ir and Pt. In our tests it moved some heavy elements' by next to nothing, and Bi's in Bi₂Se₃ by over half.", "The gradients are those of the magnetic state, whose order, uneven filling of the orbitals or slight distortion can give a site a gradient or an asymmetry that the structure's symmetry forbids.", "The remaining notes are on the crystal's structure and ground state.", "r²SCAN can give a metal moments that are too large, or that the real one lacks, and can choose the wrong order."], "values": {"sites": {"Ir": {"isomer_shift_mm_per_s": -0.56, "quadrupole_splitting_mm_per_s": 2.31, "Vzz_1e21_V_per_m2": 15.0, "asymmetry": 0, "Vzz_axis": "along c", "contact_hyperfine_field_T": null}}}, "structure": {"cell": {"a": 4.043, "c": 6.967}, "sites": [["Mn", "2a", 0, 0, 0], ["Ir", "2c", 0, 0.5, 0.25], ["Pt", "2d", 0, 0.5, 0.75], ["Ga", "2b", 0, 0, 0.5]], "relaxed_in": "r²SCAN", "starting_structure": "a calculated one from the Alexandria database"}, "ground_state": {"method": "r²SCAN", "program": "dft", "energy_above_hull_meV_per_atom": 9, "magnetic_order": "antiferromagnetic"}, "notes_on_the_results": {"notes": ["The parameters are for atoms at rest. Velocities are for the γ ray of 73 keV. The splitting has the sign of eQVzz, for the ground level's tabulated quadrupole moment Q of +751 mb (Stone, IAEA, INDC(NDS)-0833, 2021).", "At Ir the calculation gives a contact hyperfine field of zero.", "By Löwdin's projections in the DFT code, Ir's d orbitals hold 8.21 electrons, and dxy + dx²−y² − (dxz + dyz)/2 − dz² is −0.06, with z along the axis of Vzz. These counts move charge from anions to cations, so they compare only between sites with like neighbours, and to about 0.03 electron. A positive imbalance makes Vzz more positive, but uneven p orbitals, which aren't counted, often outweigh it.", "The isomer shift is against Ir metal, from the density at the nucleus by a straight line that is fitted to the measured shifts of 7 sites. So few sites make the known error itself unsure, and five of them are complex ions, which we calculated in salts of our own choice."]}, "run_times": {"this_property": ["r²SCAN single point with electric field gradients (8 atoms, 3,468 k-points, spin-polarised): 81 s on 16 vCPUs (Intel Xeon).", "r²SCAN single point with electric field gradients on a coarser k-mesh as a check (8 atoms, 1,620 k-points, spin-polarised): 2.8 min on 4 vCPUs (Intel Xeon).", "r²SCAN single point (8 atoms, 720 k-points, spin-polarised): 64 s on 4 vCPUs (Intel Xeon).", "Together these used 37 vCPU-minutes."]}}